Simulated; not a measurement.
{"formula": "ScZrFeIr", "space_group": "F-43m", "property": "Bader charges", "method": {"name": "r²SCAN, with Bader's analysis of the density", "program": "our DFT code", "known_error": "In our tests on over 100 crystals, our DFT code's and VASP's mean charges of an element differed by 0.01 e in the median, and by about 0.3 e at most, in perchlorates, where our DFT code's match a calculation with all the electrons."}, "notes": ["A Bader charge is not an oxidation state: in a salt it's usually smaller, and in an alloy it also counts how the atoms share the space.", "Our own script averages the atoms' charges, and gives any maximum of the density on a bond between two like atoms of a non-metal or metalloid to those atoms.", "Electrons between the atoms, as in an electride, count as an atom's unless the density has a maximum there.", "The values leave out spin–orbit coupling.", "The remaining notes are on the crystal's structure and ground state.", "r²SCAN puts the magnetic metals Cr, Fe and Co too low in energy beside many of their compounds, so one that has been made can seem unstable, most of all where that element is among its competing phases.", "r²SCAN can give a metal moments that are too large, or that the real one lacks, and can choose the wrong order."], "caution": "The crystal's structure or ground state is in some doubt; see the notes after the results.", "structure": {"cell": {"a": 6.428}, "sites": [["Sc", "4a", 0, 0, 0], ["Zr", "4b", 0.5, 0.5, 0.5], ["Fe", "4c", 0.25, 0.25, 0.25], ["Ir", "4d", 0.75, 0.75, 0.75]], "relaxed_in": "r²SCAN", "starting_structure": "a calculated one from the Alexandria database"}, "values": {"mean_charges_e": {"Sc": 1.53, "Zr": 1.51, "Fe": -0.74, "Ir": -2.3}, "mean_basin_volumes_Å3": {"Sc": 10.0, "Zr": 13.4, "Fe": 16.8, "Ir": 26.1}}, "ground_state": {"method": "r²SCAN", "program": "our DFT code", "energy_above_hull_meV_per_atom": 95, "magnetic_order": "antiferromagnetic"}, "notes_on_the_results": {"notes": ["The remaining notes are on the crystal's structure and ground state.", "In its magnetic order, a distortion strains the crystal by up to 0.4%, which is averaged out in the structure that is given."]}, "run_times": {"this_property": ["Our DFT code, r²SCAN single point with Bader charges (8 atoms, 640 k-points, spin-polarised): 66 s on 4 vCPUs (AMD EPYC)."]}}